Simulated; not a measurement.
{"material": "amorphous Ta₀.₆Y₀.₄O₂.₁ on monolayer MoTe₂", "family": "amorphous insulators on monolayer channels", "design": {"channel": "MoTe2", "host": "Ta", "guest": "Y", "share": 0.4, "nitrogen": 0}, "what": "one periodic stack of amorphous Ta₀.₆Y₀.₄O₂.₁ and monolayer MoTe₂, with two interfaces", "formula": "Mo12Ta25Y17H8O92Te24", "method": "A stack is periodic, with one perfect trigonal prismatic sheet of 12 formula units between the two faces of a film of the insulator. The film was melted and quenched alone by the learned potential PET-MAD, with every mass set to 25 u, and four hydrogens on each face, which extra anions balance (two H₂O in an oxide). Restraints kept it within 21 Å, the anions apart, and each hydrogen on an anion near its face. That potential, with D3's dispersion, laid the sheet on the film and set the stack's height. Then r²SCAN+rVV10 relaxed its atoms for up to about eight steps at Γ, and r²SCAN at one other k-point lined up the sheet and the film's middle by the potentials at their atoms. The insulator's edges are medians over 6 cells of the glass alone, which PET-MAD quenched and r²SCAN relaxed. They are from PBE0 with 1/ε∞ of exact exchange, in one snapshot of PET-MAD's zero-point and 300 K vibrations. The sheet is cut from the 2H crystal, as r²SCAN+rVV10 relaxes that. Its edges are the free sheet's in HSE06, each moved as spin–orbit coupling moves r²SCAN's. The code is our DFT code, but for the crystal, the spin–orbit shifts and the glass's ε∞, which are VASP's.", "check_against_measurements": {"summary": "This method failed its check, against 20 barriers for holes by photoemission on MoS₂ and WS₂ of one or more layers. A change of insulator was 1.31 eV off (root mean square), where 0.5 was allowed and predicting no change gives 1.28. The values were 1.0 eV off, and the worst, one each of TiO₂ and ZnO, 2.5 eV. Three changes of channel on silica were 0.95 eV off, against 0.57. Six conduction edges by internal photoemission were from 0.4 eV too low to 1.4 eV too high. These figures are from before hydrogen was tethered to the anions in the melt. The channel's gap, which the barrier for electrons subtracts, is unchecked, as are the density, the permittivity and the bonds.", "properties": {}}, "caveats": ["The barriers rest on the dipoles of the film's faces, which the potential and the assumed amount of hydrogen set, and the standard errors leave that out. The potential feels no long-range field, and nothing keeps a film unpolarised. So a stack's barriers are for the film's middle, between faces whose own can differ by 2 eV. An insulator that is grown on a sheet may meet it quite differently, and its screening of the sheet's gap isn't included.", "A stack has a gap if r²SCAN gives it over 0.3 eV at its one k-point. The others are averaged in, and the mean is unsound if they are the majority.", "By our own rule, a cell is partly crystallised if its cations' strongest Bragg peak is over half a perfect crystal's. Glassy ones have 0.15 to 0.4 of it, and some lie between.", "The hybrid's gaps of these glasses can miss those of real films by about 2 eV either way. Silica's is 9.9 eV against a measured 8.9 (Afanas'ev and Stesmans, 2000).", "The quick quench leaves defects in some films, such as molecules of water, or silicon with under four anions."], "this_stack": {"electron_barrier_ev": 0.604, "hole_barrier_ev": 3.78, "r2scan_gap_at_one_k_point_ev": 1.185}, "mean_of_all_stacks": {"electron_barrier_ev": 1.229, "hole_barrier_ev": 3.156, "percent_with_a_gap": 100.0}, "partly_crystallised": false, "strongest_bragg_peak_of_the_cations": 0.317, "closest_pair_across_without_hydrogen": {"atoms": "Te–O", "angstrom": 3.1}, "hydrogens_on_no_anion": 0, "oxygens_with_two_or_more_hydrogens": 1, "quench_ps": 14.7, "structure_from_learned_potential": {"lattice_angstrom": [[12.271, 0.0, 0.0], [-6.135, 10.627, 0.0], [0.0, 0.0, 26.399]], "sites_fractional": [["Mo", 0.1761, 0.6813, 0.0523], ["Te", 0.8417, 0.3478, 0.9837], ["Te", 0.8423, 0.3473, 0.12], ["Mo", 0.3432, 0.0147, 0.0526], ["Te", 0.0087, 0.6809, 0.9846], ["Te", 0.0091, 0.6815, 0.1202], ["Mo", 0.1761, 0.1811, 0.0519], ["Te", 0.8413, 0.8466, 0.9843], ["Te", 0.8427, 0.8494, 0.1201], ["Mo", 0.3416, 0.5132, 0.0523], ["Te", 0.0094, 0.1812, 0.9834], ["Te", 0.0093, 0.1818, 0.1191], ["Mo", 0.5092, 0.8478, 0.0524], ["Te", 0.1763, 0.5146, 0.9836], ["Te", 0.1748, 0.5139, 0.12], ["Mo", 0.5089, 0.347, 0.0526], ["Te", 0.1761, 0.0139, 0.9843], ["Te", 0.1759, 0.0146, 0.1205], ["Mo", 0.6754, 0.6808, 0.0528], ["Te", 0.343, 0.3476, 0.9843], ["Te", 0.3419, 0.3468, 0.1205], ["Mo", 0.8426, 0.0151, 0.0516], ["Te", 0.5089, 0.6795, 0.9849], ["Te", 0.508, 0.6803, 0.1202], ["Mo", 0.6755, 0.1819, 0.0519], ["Te", 0.3427, 0.8478, 0.9845], ["Te", 0.3429, 0.8479, 0.1206], ["Mo", 0.842, 0.5143, 0.0524], ["Te", 0.5084, 0.1808, 0.9841], ["Te", 0.5095, 0.1803, 0.1208], ["Mo", 0.009, 0.8481, 0.0523], ["Te", 0.675, 0.514, 0.9845], ["Te", 0.6755, 0.514, 0.1206], ["Mo", 0.009, 0.3481, 0.0514], ["Te", 0.6753, 0.0148, 0.9841], ["Te", 0.6766, 0.0162, 0.1193], ["O", 0.0435, 0.0161, 0.3041], ["Ta", 0.4365, 0.297, 0.7937], ["Y", 0.3971, 0.9444, 0.3708], ["O", 0.1195, 0.569, 0.4501], ["Y", 0.9735, 0.3736, 0.4808], ["Ta", 0.1279, 0.6974, 0.4122], ["Ta", 0.1705, 0.0695, 0.3542], ["Y", 0.8891, 0.2315, 0.7704], ["Ta", 0.7481, 0.0015, 0.4328], ["Y", 0.7139, 0.479, 0.6388], ["O", 0.4144, 0.1567, 0.5187], ["O", 0.7756, 0.1616, 0.6244], ["O", 0.467, 0.9613, 0.4984], ["O", 0.7819, 0.1631, 0.469], ["O", 0.5515, 0.5085, 0.651], ["O", 0.3207, 0.4957, 0.3889], ["O", 0.8482, 0.4551, 0.4347], ["O", 0.2633, 0.2009, 0.741], ["Y", 0.9719, 0.8958, 0.4745], ["O", 0.7, 0.7579, 0.6326], ["O", 0.9895, 0.6454, 0.3689], ["O", 0.4784, 0.0486, 0.601], ["O", 0.4745, 0.901, 0.7774], ["O", 0.8926, 0.466, 0.6313], ["Ta", 0.848, 0.6016, 0.4152], ["O", 0.3778, 0.689, 0.4645], ["O", 0.0895, 0.349, 0.8021], ["O", 0.3648, 0.2089, 0.6138], ["O", 0.8787, 0.0193, 0.4769], ["O", 0.8275, 0.6226, 0.8094], ["O", 0.6237, 0.8485, 0.4566], ["O", 0.6373, 0.9377, 0.5509], ["O", 0.2997, 0.7319, 0.7048], ["O", 0.2402, 0.4167, 0.7148], ["Ta", 0.6074, 0.0788, 0.6616], ["Ta", 0.898, 0.0408, 0.304], ["Ta", 0.1631, 0.3353, 0.3592], ["O", 0.2553, 0.7274, 0.3655], ["O", 0.7956, 0.8441, 0.8469], ["O", 0.6227, 0.2938, 0.446], ["O", 0.9507, 0.1125, 0.238], ["O", 0.9888, 0.7122, 0.4611], ["Y", 0.6521, 0.9314, 0.8277], ["O", 0.2265, 0.2163, 0.401], ["Ta", 0.5871, 0.1305, 0.4641], ["Y", 0.8274, 0.08, 0.554], ["O", 0.2856, 0.0201, 0.3381], ["O", 0.5752, 0.6876, 0.365], ["O", 0.8841, 0.4699, 0.529], ["O", 0.9556, 0.3399, 0.698], ["O", 0.3924, 0.4593, 0.4778], ["O", 0.5199, 0.9789, 0.224], ["O", 0.5876, 0.2788, 0.755], ["Ta", 0.1695, 0.3567, 0.5814], ["O", 0.1745, 0.457, 0.5185], ["Y", 0.3546, 0.3521, 0.6708], ["O", 0.8016, 0.8446, 0.2943], ["O", 0.623, 0.2664, 0.6407], ["Y", 0.6314, 0.6398, 0.7195], ["O", 0.2338, 0.2517, 0.3118], ["Y", 0.3057, 0.2446, 0.4772], ["O", 0.0481, 0.9157, 0.7798], ["O", 0.6886, 0.1285, 0.7262], ["O", 0.9941, 0.1921, 0.3445], ["Ta", 0.7196, 0.4015, 0.5028], ["O", 0.8508, 0.0933, 0.8326], ["O", 0.8034, 0.9524, 0.375], ["O", 0.1052, 0.9978, 0.6701], ["Ta", 0.9214, 0.3341, 0.63], ["O", 0.0673, 0.9539, 0.4007], ["O", 0.6159, 0.3983, 0.5588], ["O", 0.2395, 0.8618, 0.4388], ["O", 0.1373, 0.7051, 0.6286], ["O", 0.6362, 0.108, 0.822], ["Ta", 0.1, 0.0585, 0.733], ["O", 0.2411, 0.8708, 0.5504], ["Ta", 0.8361, 0.8049, 0.5882], ["O", 0.4645, 0.6543, 0.696], ["Y", 0.1074, 0.5789, 0.6886], ["O", 0.4551, 0.0416, 0.7008], ["Ta", 0.2516, 0.4159, 0.7834], ["O", 0.4257, 0.081, 0.4317], ["Y", 0.0243, 0.6852, 0.5655], ["O", 0.1833, 0.0319, 0.4939], ["O", 0.1837, 0.4545, 0.3136], ["O", 0.6115, 0.0408, 0.4082], ["O", 0.4016, 0.124, 0.8033], ["O", 0.5324, 0.6844, 0.5344], ["O", 0.8514, 0.6578, 0.6027], ["O", 0.1044, 0.4488, 0.6222], ["O", 0.739, 0.0317, 0.2894], ["O", 0.1095, 0.3589, 0.4274], ["O", 0.0237, 0.6712, 0.7321], ["O", 0.7379, 0.516, 0.7214], ["O", 0.5432, 0.836, 0.8902], ["O", 0.486, 0.8616, 0.3245], ["O", 0.3205, 0.3339, 0.8276], ["Ta", 0.5258, 0.0904, 0.7712], ["O", 0.6691, 0.8553, 0.2113], ["O", 0.1446, 0.2363, 0.6315], ["O", 0.778, 0.7738, 0.5228], ["Ta", 0.5061, 0.211, 0.5858], ["O", 0.7074, 0.5388, 0.4697], ["Ta", 0.2793, 0.5137, 0.459], ["Ta", 0.7426, 0.7531, 0.3547], ["Y", 0.3347, 0.8551, 0.6347], ["O", 0.0148, 0.8619, 0.5592], ["O", 0.4524, 0.7045, 0.2557], ["O", 0.3348, 0.4597, 0.6016], ["Ta", 0.938, 0.7409, 0.7609], ["O", 0.8384, 0.3822, 0.7904], ["Ta", 0.3043, 0.9768, 0.4957], ["Ta", 0.4283, 0.7355, 0.7493], ["Ta", 0.5804, 0.903, 0.2611], ["Ta", 0.4913, 0.8154, 0.5218], ["O", 0.4675, 0.4278, 0.7462], ["O", 0.5864, 0.3994, 0.8315], ["Y", 0.371, 0.6477, 0.3325], ["Ta", 0.7266, 0.4361, 0.7836], ["O", 0.9182, 0.9898, 0.5914], ["O", 0.8401, 0.767, 0.7172], ["O", 0.5932, 0.7687, 0.7727], ["O", 0.3909, 0.7556, 0.5796], ["Y", 0.6116, 0.6542, 0.4695], ["O", 0.9666, 0.2824, 0.5605], ["Y", 0.4962, 0.6519, 0.6152], ["O", 0.5487, 0.9109, 0.6574], ["O", 0.9871, 0.1115, 0.738], ["O", 0.3275, 0.5954, 0.7929], ["O", 0.6558, 0.2234, 0.5307], ["O", 0.8073, 0.7584, 0.4232], ["O", 0.1771, 0.2339, 0.5346], ["O", 0.757, 0.6046, 0.3537], ["Y", 0.1324, 0.0685, 0.5916], ["H", 0.7269, 0.8326, 0.2262], ["H", 0.4659, 0.6662, 0.2263], ["H", 0.209, 0.2467, 0.2768], ["H", 0.8938, 0.1318, 0.2204], ["H", 0.9261, 0.0956, 0.8441], ["H", 0.8821, 0.8913, 0.8358], ["H", 0.7753, 0.7573, 0.8483], ["H", 0.457, 0.8123, 0.8959]]}, "structure_after_r2scan": {"lattice_angstrom": [[12.271, 0.0, 0.0], [-6.135, 10.627, 0.0], [0.0, 0.0, 26.399]], "sites_fractional": [["Mo", 0.1809, 0.674, 0.0408], ["Te", 0.8477, 0.3421, 0.9715], ["Te", 0.8473, 0.3406, 0.1082], ["Mo", 0.3477, 0.008, 0.0406], ["Te", 0.0147, 0.6749, 0.9727], ["Te", 0.0145, 0.6739, 0.109], ["Mo", 0.1809, 0.1736, 0.0407], ["Te", 0.8467, 0.8393, 0.9742], ["Te", 0.848, 0.8417, 0.1093], ["Mo", 0.3463, 0.5056, 0.0413], ["Te", 0.0141, 0.1736, 0.9724], ["Te", 0.014, 0.1753, 0.1082], ["Mo", 0.5152, 0.8411, 0.041], ["Te", 0.1819, 0.508, 0.9723], ["Te", 0.1795, 0.5067, 0.1088], ["Mo", 0.5142, 0.3406, 0.0406], ["Te", 0.1806, 0.0072, 0.9725], ["Te", 0.1817, 0.0079, 0.1092], ["Mo", 0.6802, 0.6724, 0.042], ["Te", 0.3473, 0.3405, 0.9725], ["Te", 0.3473, 0.3395, 0.1091], ["Mo", 0.8469, 0.0082, 0.0409], ["Te", 0.5141, 0.6717, 0.9738], ["Te", 0.5125, 0.6729, 0.1094], ["Mo", 0.6809, 0.1756, 0.0397], ["Te", 0.3481, 0.8409, 0.9732], ["Te", 0.3479, 0.8411, 0.109], ["Mo", 0.8477, 0.5078, 0.0406], ["Te", 0.5134, 0.1746, 0.9717], ["Te", 0.5148, 0.1742, 0.1087], ["Mo", 0.0153, 0.8412, 0.0413], ["Te", 0.6809, 0.5081, 0.9727], ["Te", 0.6808, 0.5058, 0.1093], ["Mo", 0.0139, 0.3415, 0.0399], ["Te", 0.6811, 0.0078, 0.9725], ["Te", 0.6809, 0.0109, 0.1085], ["O", 0.0318, 0.0026, 0.3107], ["Ta", 0.4329, 0.3098, 0.7954], ["Y", 0.399, 0.943, 0.3708], ["O", 0.1202, 0.567, 0.4535], ["Y", 0.9722, 0.3712, 0.4863], ["Ta", 0.1307, 0.696, 0.4151], ["Ta", 0.1662, 0.0645, 0.3576], ["Y", 0.8767, 0.2529, 0.7818], ["Ta", 0.7497, 0.0041, 0.4353], ["Y", 0.714, 0.4804, 0.644], ["O", 0.4162, 0.1565, 0.52], ["O", 0.7664, 0.1568, 0.6286], ["O", 0.4697, 0.9627, 0.5014], ["O", 0.78, 0.1629, 0.474], ["O", 0.5497, 0.5078, 0.6519], ["O", 0.3178, 0.4884, 0.3939], ["O", 0.8466, 0.4561, 0.4398], ["O", 0.2964, 0.2002, 0.7399], ["Y", 0.9702, 0.8983, 0.4784], ["O", 0.6964, 0.7558, 0.6347], ["O", 0.9908, 0.6454, 0.3734], ["O", 0.4764, 0.0486, 0.6055], ["O", 0.4749, 0.9223, 0.7781], ["O", 0.8879, 0.4608, 0.6396], ["Ta", 0.8497, 0.6045, 0.419], ["O", 0.3763, 0.6872, 0.4667], ["O", 0.084, 0.387, 0.8032], ["O", 0.364, 0.2106, 0.6144], ["O", 0.8778, 0.0217, 0.481], ["O", 0.8233, 0.6356, 0.8139], ["O", 0.625, 0.8549, 0.4613], ["O", 0.6314, 0.9309, 0.5595], ["O", 0.2869, 0.7401, 0.7036], ["O", 0.2377, 0.4112, 0.7204], ["Ta", 0.5989, 0.082, 0.6685], ["Ta", 0.8937, 0.0404, 0.3067], ["Ta", 0.1591, 0.3288, 0.3639], ["O", 0.2549, 0.7249, 0.3671], ["O", 0.7872, 0.8424, 0.8381], ["O", 0.6222, 0.2941, 0.4488], ["O", 0.9555, 0.1126, 0.2424], ["O", 0.9898, 0.7121, 0.466], ["Y", 0.6546, 0.9422, 0.8248], ["O", 0.224, 0.2132, 0.4047], ["Ta", 0.5868, 0.1312, 0.4665], ["Y", 0.8211, 0.0771, 0.5582], ["O", 0.2807, 0.0154, 0.341], ["O", 0.5766, 0.68, 0.3762], ["O", 0.8823, 0.4679, 0.5337], ["O", 0.9465, 0.3299, 0.7047], ["O", 0.3885, 0.4571, 0.4829], ["O", 0.5058, 0.9731, 0.2399], ["O", 0.5877, 0.2937, 0.7591], ["Ta", 0.1618, 0.3504, 0.5864], ["O", 0.1708, 0.4528, 0.5229], ["Y", 0.3555, 0.3525, 0.6754], ["O", 0.7857, 0.8426, 0.2972], ["O", 0.6217, 0.2688, 0.6435], ["Y", 0.632, 0.6556, 0.7182], ["O", 0.225, 0.2422, 0.3152], ["Y", 0.3014, 0.2441, 0.4818], ["O", 0.0665, 0.9115, 0.7817], ["O", 0.6916, 0.1411, 0.7289], ["O", 0.989, 0.1877, 0.3499], ["Ta", 0.7187, 0.402, 0.5057], ["O", 0.8572, 0.1008, 0.8318], ["O", 0.8055, 0.9477, 0.3798], ["O", 0.1192, 0.9943, 0.6717], ["Ta", 0.9143, 0.3271, 0.637], ["O", 0.0691, 0.9516, 0.406], ["O", 0.6139, 0.3974, 0.5618], ["O", 0.2423, 0.8606, 0.4408], ["O", 0.1276, 0.6977, 0.6262], ["O", 0.6546, 0.1306, 0.8228], ["Ta", 0.1279, 0.0565, 0.7365], ["O", 0.2412, 0.8708, 0.5513], ["Ta", 0.8334, 0.804, 0.5906], ["O", 0.4575, 0.6585, 0.6925], ["Y", 0.0969, 0.5818, 0.6901], ["O", 0.4609, 0.0716, 0.7068], ["Ta", 0.2468, 0.4429, 0.7871], ["O", 0.4252, 0.0779, 0.4333], ["Y", 0.0185, 0.6843, 0.5633], ["O", 0.1832, 0.0313, 0.4967], ["O", 0.1829, 0.449, 0.3185], ["O", 0.6167, 0.0461, 0.4103], ["O", 0.4112, 0.1406, 0.8134], ["O", 0.5308, 0.6833, 0.5349], ["O", 0.8471, 0.655, 0.6032], ["O", 0.0977, 0.4404, 0.6289], ["O", 0.7384, 0.036, 0.2962], ["O", 0.1059, 0.3549, 0.4319], ["O", 0.0099, 0.6688, 0.7319], ["O", 0.7382, 0.5335, 0.7253], ["O", 0.5297, 0.8255, 0.8782], ["O", 0.4944, 0.8522, 0.3339], ["O", 0.3099, 0.3473, 0.8238], ["Ta", 0.5279, 0.1077, 0.7777], ["O", 0.6661, 0.8719, 0.2107], ["O", 0.1417, 0.2317, 0.636], ["O", 0.7752, 0.7753, 0.5253], ["Ta", 0.5059, 0.2124, 0.5883], ["O", 0.7058, 0.5394, 0.4728], ["Ta", 0.2754, 0.5114, 0.4629], ["Ta", 0.7426, 0.7535, 0.3583], ["Y", 0.3235, 0.8493, 0.6319], ["O", 0.0118, 0.8626, 0.5615], ["O", 0.4636, 0.6996, 0.2628], ["O", 0.3283, 0.4527, 0.6046], ["Ta", 0.934, 0.7462, 0.7629], ["O", 0.8329, 0.4023, 0.7994], ["Ta", 0.3045, 0.9782, 0.4967], ["Ta", 0.4363, 0.7646, 0.7406], ["Ta", 0.5813, 0.9004, 0.2675], ["Ta", 0.4912, 0.8155, 0.5251], ["O", 0.478, 0.4426, 0.7477], ["O", 0.5805, 0.4152, 0.8356], ["Y", 0.3726, 0.6422, 0.3376], ["Ta", 0.7209, 0.4548, 0.7893], ["O", 0.9149, 0.9884, 0.595], ["O", 0.8432, 0.7838, 0.7198], ["O", 0.6001, 0.7959, 0.7637], ["O", 0.3869, 0.7505, 0.5816], ["Y", 0.609, 0.654, 0.4694], ["O", 0.9618, 0.2782, 0.566], ["Y", 0.4926, 0.6388, 0.6146], ["O", 0.5267, 0.9071, 0.6728], ["O", 0.0266, 0.1177, 0.7453], ["O", 0.3363, 0.6247, 0.7863], ["O", 0.6537, 0.2227, 0.5335], ["O", 0.8115, 0.7585, 0.4266], ["O", 0.169, 0.2288, 0.5383], ["O", 0.7616, 0.6079, 0.3567], ["Y", 0.1299, 0.0664, 0.5956], ["H", 0.7166, 0.8332, 0.2167], ["H", 0.4702, 0.6658, 0.2308], ["H", 0.2006, 0.2378, 0.2801], ["H", 0.9104, 0.1333, 0.2179], ["H", 0.9333, 0.0978, 0.837], ["H", 0.868, 0.8866, 0.8546], ["H", 0.7523, 0.7555, 0.8485], ["H", 0.4411, 0.7844, 0.8846]]}, "definitions": "The barrier for holes is the channel's valence edge less the insulator's, and that for electrons is the insulator's conduction edge less the channel's. By our own rule, the glass's valence edge passes over one filled level for every 20 anions, which in oxides usually puts it 0.2 to 0.7 eV under the highest, and with nitrogen can put it further. Its conduction edge passes over up to as many empty levels that are spread over fewer than ten atoms.", "run_times": ["r²SCAN and HSE06 on the channel in our DFT code, 2 runs (3 to 12 atoms): 17 to 235 s each on 16 vCPUs (AMD EPYC, Intel Xeon).", "melt, quench and vibrations of the glass with PET-MAD, 6 runs (99 atoms): 1,060 to 2,200 s each on 4 vCPUs (AMD EPYC, Intel Xeon).", "r²SCAN relaxation of the glass in our DFT code, 6 runs (99 atoms): 220 to 513 s each on 16 vCPUs (AMD EPYC, Intel Xeon).", "levels of the glass in our DFT code, once with HSE06 and twice with dielectric-dependent PBE0, 6 runs (99 atoms): 176 to 459 s each on 16 vCPUs (AMD EPYC, Intel Xeon).", "melt and quench of the film with PET-MAD, 16 runs (142 atoms): 1,502 to 2,616 s each on 4 vCPUs (AMD EPYC, Intel Xeon).", "relaxation of the sheet on the film with PET-MAD and D3, 16 runs (178 atoms): 366 to 840 s each on 4 vCPUs (AMD EPYC, Intel Xeon).", "r²SCAN+rVV10 relaxation of the stack in our DFT code, 16 runs (178 atoms): 103 to 316 s each on 16 vCPUs (AMD EPYC, Intel Xeon)."]}